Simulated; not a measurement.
{"series": "The ions of ZrX3, in the gas", "what_changes": "the ligand X", "about": "These values are gathered from the members' own records, and the series may have further members that aren't given here. A pair of members is compared in the methods that have both. The methods disagree on it if two put it in opposite orders, each by more than any stated margin, and it's otherwise too close to tell if one is within that margin. Signs are counted likewise. A percentage is null where the mean size is within the margin. Agreement between methods doesn't show that they're right.", "quantities": [{"quantity": "the vertical ionisation energy, in eV", "methods_and_checks": ["Single points in PySCF, in a triple-zeta basis with diffuse functions (quadruple zeta for CCSD(T)), on ωB97X-D3(BJ) structures, with a shared spin–orbit shift and, unless the value is vertical, zero-point energy. A member may never have been made. The check that follows covers only the members that are marked as within it. On 24 measured vertical ionisation energies of transition metals' compounds (d⁰ and d¹⁰ halides and oxides, metallocenes and two carbonyls), ωB97M-V is off by a mean of 0.22 eV (2.3%), which passes the limit of 5% that was set beforehand, as do its trends."], "members": [{"member": "ZrH3 (X = H)", "ωB97M-V": 7.65, "PBE0-D3(BJ)": 7.68, "r²SCAN-D4": 7.7, "B2GP-PLYP-D3(BJ)": 7.7, "CCSD(T)": 7.66}, {"member": "ZrMe3 (X = Me)", "ωB97M-V": 6.48, "PBE0-D3(BJ)": 6.48, "r²SCAN-D4": 6.48, "B2GP-PLYP-D3(BJ)": 6.5, "CCSD(T)": 6.56}, {"member": "ZrF3 (X = F)", "note": "It's within the check.", "ωB97M-V": 8.15, "PBE0-D3(BJ)": 8.24, "r²SCAN-D4": 8.16, "B2GP-PLYP-D3(BJ)": 8.19, "CCSD(T)": 8.19}, {"member": "ZrCl3 (X = Cl)", "note": "It's within the check.", "ωB97M-V": 8.09, "PBE0-D3(BJ)": 8.06, "r²SCAN-D4": 8.0, "B2GP-PLYP-D3(BJ)": 8.03, "CCSD(T)": 8.08}, {"member": "ZrBr3 (X = Br)", "note": "It's within the check.", "ωB97M-V": 7.93, "PBE0-D3(BJ)": 7.83, "r²SCAN-D4": 7.77, "B2GP-PLYP-D3(BJ)": 7.77, "CCSD(T)": 7.85}, {"member": "ZrI3 (X = I)", "note": "It's within the check.", "ωB97M-V": 7.63, "PBE0-D3(BJ)": 7.46, "r²SCAN-D4": 7.4, "B2GP-PLYP-D3(BJ)": 7.32, "CCSD(T)": 7.41}, {"member": "Zr(NH2)3 (X = NH2, amido)", "ωB97M-V": 5.79, "PBE0-D3(BJ)": 5.81, "r²SCAN-D4": 5.8, "B2GP-PLYP-D3(BJ)": 5.77, "CCSD(T)": 5.85}, {"member": "Zr(NMe2)3 (X = NMe2, dimethylamido)", "ωB97M-V": 5.27, "PBE0-D3(BJ)": 5.24, "r²SCAN-D4": 5.24, "B2GP-PLYP-D3(BJ)": 5.17}, {"member": "Zr(NEtMe)3 (X = NEtMe, ethylmethylamido)", "ωB97M-V": 5.16, "PBE0-D3(BJ)": 5.13, "r²SCAN-D4": 5.11, "B2GP-PLYP-D3(BJ)": 5.04}, {"member": "Zr(OH)3 (X = OH, hydroxo)", "ωB97M-V": 6.5, "PBE0-D3(BJ)": 6.56, "r²SCAN-D4": 6.54, "B2GP-PLYP-D3(BJ)": 6.52, "CCSD(T)": 6.56}, {"member": "Zr(OMe)3 (X = OMe, methoxo)", "ωB97M-V": 6.08, "PBE0-D3(BJ)": 6.1, "r²SCAN-D4": 6.08, "B2GP-PLYP-D3(BJ)": 6.02, "CCSD(T)": 6.09}, {"member": "Zr(OEt)3 (X = OEt, ethoxo)", "ωB97M-V": 5.96, "PBE0-D3(BJ)": 5.97, "r²SCAN-D4": 5.97, "B2GP-PLYP-D3(BJ)": 5.9}, {"member": "Zr(OiPr)3 (X = OiPr, isopropoxo)", "ωB97M-V": 5.87, "PBE0-D3(BJ)": 5.87, "r²SCAN-D4": 5.87, "B2GP-PLYP-D3(BJ)": 5.79}, {"member": "Zr(OtBu)3 (X = OtBu, tert-butoxo)", "ωB97M-V": 5.8, "PBE0-D3(BJ)": 5.79, "r²SCAN-D4": 5.8, "B2GP-PLYP-D3(BJ)": 5.71}, {"member": "Zr(SH)3 (X = SH, sulfanyl)", "ωB97M-V": 7.37, "PBE0-D3(BJ)": 7.33, "r²SCAN-D4": 7.3, "B2GP-PLYP-D3(BJ)": 7.27, "CCSD(T)": 7.35}], "agreement": {"margin": 0.05, "all methods": {"on_each_member's_sign": {"agree": 15, "disagree": 0}, "on_each_pair's_order": {"agree": 100, "disagree": 0, "too_close_to_tell": 5}}, "PBE0-D3(BJ) against ωB97M-V": {"on_each_member's_sign": {"agree": 15, "disagree": 0}, "on_each_pair's_order": {"agree": 102, "disagree": 0, "too_close_to_tell": 3}, "mean_difference": -0.012, "mean_absolute_difference_as_percent_of_the_mean_size": 0.6, "mean_absolute_difference_in_changes_between_members_as_percent_of_their_mean_size": 5.5}, "r²SCAN-D4 against ωB97M-V": {"on_each_member's_sign": {"agree": 15, "disagree": 0}, "on_each_pair's_order": {"agree": 102, "disagree": 0, "too_close_to_tell": 3}, "mean_difference": -0.034, "mean_absolute_difference_as_percent_of_the_mean_size": 0.8, "mean_absolute_difference_in_changes_between_members_as_percent_of_their_mean_size": 6.5}, "B2GP-PLYP-D3(BJ) against ωB97M-V": {"on_each_member's_sign": {"agree": 15, "disagree": 0}, "on_each_pair's_order": {"agree": 100, "disagree": 0, "too_close_to_tell": 5}, "mean_difference": -0.0687, "mean_absolute_difference_as_percent_of_the_mean_size": 1.3, "mean_absolute_difference_in_changes_between_members_as_percent_of_their_mean_size": 8.1}, "CCSD(T) against ωB97M-V": {"on_each_member's_sign": {"agree": 10, "disagree": 0}, "on_each_pair's_order": {"agree": 43, "disagree": 0, "too_close_to_tell": 2}, "mean_difference": -0.007, "mean_absolute_difference_as_percent_of_the_mean_size": 0.8, "mean_absolute_difference_in_changes_between_members_as_percent_of_their_mean_size": 9.1}}}, {"quantity": "the adiabatic ionisation energy, in eV", "methods_and_checks": ["Single points in PySCF, in a triple-zeta basis with diffuse functions (quadruple zeta for CCSD(T)), on ωB97X-D3(BJ) structures, with a shared spin–orbit shift and, unless the value is vertical, zero-point energy. A member may never have been made. Each ion has the lowest form that any start reached. Other isomers weren't searched for, and may lie lower. The check that follows covers only the members that are marked as within it. On 23 measured adiabatic ionisation energies of transition metals' compounds (small oxides, carbonyls, Cp compounds and three monofluorides), ωB97M-V is off by a mean of 0.22 eV (2.9%), which passes the limit of 5% that was set beforehand, as do its trends."], "members": [{"member": "ZrH3 (X = H)", "ωB97M-V": 7.41, "PBE0-D3(BJ)": 7.46, "r²SCAN-D4": 7.51, "B2GP-PLYP-D3(BJ)": 7.44, "CCSD(T)": 7.42}, {"member": "ZrMe3 (X = Me)", "ωB97M-V": 6.28, "PBE0-D3(BJ)": 6.27, "r²SCAN-D4": 6.27, "B2GP-PLYP-D3(BJ)": 6.28, "CCSD(T)": 6.34}, {"member": "ZrF3 (X = F)", "ωB97M-V": 7.88, "PBE0-D3(BJ)": 7.91, "r²SCAN-D4": 7.85, "B2GP-PLYP-D3(BJ)": 7.94, "CCSD(T)": 7.93}, {"member": "ZrCl3 (X = Cl)", "ωB97M-V": 7.89, "PBE0-D3(BJ)": 7.81, "r²SCAN-D4": 7.77, "B2GP-PLYP-D3(BJ)": 7.83, "CCSD(T)": 7.88}, {"member": "ZrBr3 (X = Br)", "ωB97M-V": 7.75, "PBE0-D3(BJ)": 7.62, "r²SCAN-D4": 7.59, "B2GP-PLYP-D3(BJ)": 7.59, "CCSD(T)": 7.7}, {"member": "ZrI3 (X = I)", "ωB97M-V": 7.55, "PBE0-D3(BJ)": 7.35, "r²SCAN-D4": 7.34, "B2GP-PLYP-D3(BJ)": 7.23, "CCSD(T)": 7.38}, {"member": "Zr(NH2)3 (X = NH2, amido)", "ωB97M-V": 5.72, "PBE0-D3(BJ)": 5.72, "r²SCAN-D4": 5.75, "B2GP-PLYP-D3(BJ)": 5.74, "CCSD(T)": 5.82}, {"member": "Zr(NMe2)3 (X = NMe2, dimethylamido)", "ωB97M-V": 5.17, "PBE0-D3(BJ)": 5.14, "r²SCAN-D4": 5.15, "B2GP-PLYP-D3(BJ)": 5.07}, {"member": "Zr(NEtMe)3 (X = NEtMe, ethylmethylamido)", "note": "Zr(NEtMe)3⁺ has 2 new Zr–C contacts at a bonding distance (2.74 Å). So this value isn't comparable with an intact ion's.", "ωB97M-V": 4.74, "PBE0-D3(BJ)": 4.71, "r²SCAN-D4": 4.74, "B2GP-PLYP-D3(BJ)": 4.62}, {"member": "Zr(OH)3 (X = OH, hydroxo)", "ωB97M-V": 6.32, "PBE0-D3(BJ)": 6.33, "r²SCAN-D4": 6.33, "B2GP-PLYP-D3(BJ)": 6.35, "CCSD(T)": 6.4}, {"member": "Zr(OMe)3 (X = OMe, methoxo)", "ωB97M-V": 5.87, "PBE0-D3(BJ)": 5.88, "r²SCAN-D4": 5.87, "B2GP-PLYP-D3(BJ)": 5.82, "CCSD(T)": 5.89}, {"member": "Zr(OEt)3 (X = OEt, ethoxo)", "ωB97M-V": 5.74, "PBE0-D3(BJ)": 5.72, "r²SCAN-D4": 5.72, "B2GP-PLYP-D3(BJ)": 5.67}, {"member": "Zr(OiPr)3 (X = OiPr, isopropoxo)", "ωB97M-V": 5.62, "PBE0-D3(BJ)": 5.58, "r²SCAN-D4": 5.59, "B2GP-PLYP-D3(BJ)": 5.55}, {"member": "Zr(OtBu)3 (X = OtBu, tert-butoxo)", "ωB97M-V": 5.55, "PBE0-D3(BJ)": 5.5, "r²SCAN-D4": 5.51, "B2GP-PLYP-D3(BJ)": 5.47}, {"member": "Zr(SH)3 (X = SH, sulfanyl)", "ωB97M-V": 7.05, "PBE0-D3(BJ)": 6.96, "r²SCAN-D4": 6.93, "B2GP-PLYP-D3(BJ)": 6.91, "CCSD(T)": 7.02}], "agreement": {"margin": 0.05, "all methods": {"on_each_member's_sign": {"agree": 15, "disagree": 0}, "on_each_pair's_order": {"agree": 101, "disagree": 1, "too_close_to_tell": 3}}, "PBE0-D3(BJ) against ωB97M-V": {"on_each_member's_sign": {"agree": 15, "disagree": 0}, "on_each_pair's_order": {"agree": 101, "disagree": 1, "too_close_to_tell": 3}, "mean_difference": -0.0387, "mean_absolute_difference_as_percent_of_the_mean_size": 0.8, "mean_absolute_difference_in_changes_between_members_as_percent_of_their_mean_size": 5.8}, "r²SCAN-D4 against ωB97M-V": {"on_each_member's_sign": {"agree": 15, "disagree": 0}, "on_each_pair's_order": {"agree": 101, "disagree": 1, "too_close_to_tell": 3}, "mean_difference": -0.0413, "mean_absolute_difference_as_percent_of_the_mean_size": 0.9, "mean_absolute_difference_in_changes_between_members_as_percent_of_their_mean_size": 7.1}, "B2GP-PLYP-D3(BJ) against ωB97M-V": {"on_each_member's_sign": {"agree": 15, "disagree": 0}, "on_each_pair's_order": {"agree": 101, "disagree": 1, "too_close_to_tell": 3}, "mean_difference": -0.0687, "mean_absolute_difference_as_percent_of_the_mean_size": 1.4, "mean_absolute_difference_in_changes_between_members_as_percent_of_their_mean_size": 8.6}, "CCSD(T) against ωB97M-V": {"on_each_member's_sign": {"agree": 10, "disagree": 0}, "on_each_pair's_order": {"agree": 42, "disagree": 0, "too_close_to_tell": 3}, "mean_difference": 0.006, "mean_absolute_difference_as_percent_of_the_mean_size": 0.8, "mean_absolute_difference_in_changes_between_members_as_percent_of_their_mean_size": 8.8}}}, {"quantity": "the adiabatic electron affinity, in eV", "methods_and_checks": ["Single points in PySCF, in a triple-zeta basis with diffuse functions (quadruple zeta for CCSD(T)), on ωB97X-D3(BJ) structures, with a shared spin–orbit shift and, unless the value is vertical, zero-point energy. A member may never have been made. Each ion has the lowest form that any start reached. Other isomers weren't searched for, and may lie lower. The check that follows covers only the members that are marked as within it. On 36 measured adiabatic electron affinities of transition metals' compounds (mostly oxides and carbonyls, with only two halides), ωB97M-V is off by a mean of 0.20 eV (9.8%), which passes the limit of 12% that was set beforehand, as do its trends."], "members": [{"member": "ZrH3 (X = H)", "note": "It's within the check. The singlet of ZrH3⁻ lies too close to its triplet to be sure of its spin.", "ωB97M-V": 0.72, "PBE0-D3(BJ)": 0.78, "r²SCAN-D4": 0.82, "B2GP-PLYP-D3(BJ)": 0.63, "CCSD(T)": 0.71}, {"member": "ZrMe3 (X = Me)", "ωB97M-V": 0.45, "PBE0-D3(BJ)": 0.38, "r²SCAN-D4": 0.35, "B2GP-PLYP-D3(BJ)": 0.54, "CCSD(T)": 0.68}, {"member": "ZrF3 (X = F)", "ωB97M-V": 1.01, "PBE0-D3(BJ)": 0.9, "r²SCAN-D4": 0.83, "B2GP-PLYP-D3(BJ)": 1.02, "CCSD(T)": 1.12}, {"member": "ZrCl3 (X = Cl)", "note": "The methods disagree on the spin of ZrCl3⁻: the triplet is lower in PBE0-D3(BJ), by up to 0.02 eV. The relaxed ZrCl3⁻ is taken as the singlet in every method. In the reference determinant of B2GP-PLYP-D3(BJ), ZrCl3⁻ is a mixture of spins (⟨S²⟩ is 0.62, against 0.00 for a pure singlet), which makes B2GP-PLYP-D3(BJ) less sure.", "ωB97M-V": 1.42, "PBE0-D3(BJ)": 1.29, "r²SCAN-D4": 1.28, "B2GP-PLYP-D3(BJ)": 1.3, "CCSD(T)": 1.45}, {"member": "ZrBr3 (X = Br)", "note": "The singlet of ZrBr3⁻ lies too close to its triplet to be sure of its spin.", "ωB97M-V": 1.55, "PBE0-D3(BJ)": 1.52, "r²SCAN-D4": 1.48, "B2GP-PLYP-D3(BJ)": 1.41, "CCSD(T)": 1.48}, {"member": "ZrI3 (X = I)", "note": "The singlet of ZrI3⁻ lies too close to its triplet to be sure of its spin.", "ωB97M-V": 1.91, "PBE0-D3(BJ)": 1.82, "r²SCAN-D4": 1.79, "B2GP-PLYP-D3(BJ)": 1.67, "CCSD(T)": 1.76}, {"member": "Zr(NH2)3 (X = NH2, amido)", "ωB97M-V": 0.08, "PBE0-D3(BJ)": 0.03, "r²SCAN-D4": -0.01, "B2GP-PLYP-D3(BJ)": 0.2, "CCSD(T)": 0.31}, {"member": "Zr(NMe2)3 (X = NMe2, dimethylamido)", "note": "Zr(NMe2)3⁻ holds its electron so weakly that more diffuse functions might bind it markedly more.", "ωB97M-V": 0.08, "PBE0-D3(BJ)": 0.08, "r²SCAN-D4": 0.06, "B2GP-PLYP-D3(BJ)": 0.21}, {"member": "Zr(NEtMe)3 (X = NEtMe, ethylmethylamido)", "note": "Zr(NEtMe)3⁻ holds its electron so weakly that more diffuse functions might bind it markedly more.", "ωB97M-V": 0.1, "PBE0-D3(BJ)": 0.07, "r²SCAN-D4": 0.08, "B2GP-PLYP-D3(BJ)": 0.21}, {"member": "Zr(OH)3 (X = OH, hydroxo)", "ωB97M-V": 0.22, "PBE0-D3(BJ)": 0.21, "r²SCAN-D4": 0.18, "B2GP-PLYP-D3(BJ)": 0.28, "CCSD(T)": 0.38}, {"member": "Zr(OMe)3 (X = OMe, methoxo)", "ωB97M-V": 0.25, "PBE0-D3(BJ)": 0.2, "r²SCAN-D4": 0.17, "B2GP-PLYP-D3(BJ)": 0.3, "CCSD(T)": 0.4}, {"member": "Zr(OEt)3 (X = OEt, ethoxo)", "ωB97M-V": 0.26, "PBE0-D3(BJ)": 0.2, "r²SCAN-D4": 0.18, "B2GP-PLYP-D3(BJ)": 0.3}, {"member": "Zr(OiPr)3 (X = OiPr, isopropoxo)", "ωB97M-V": 0.28, "PBE0-D3(BJ)": 0.2, "r²SCAN-D4": 0.19, "B2GP-PLYP-D3(BJ)": 0.29}, {"member": "Zr(OtBu)3 (X = OtBu, tert-butoxo)", "ωB97M-V": 0.33, "PBE0-D3(BJ)": 0.24, "r²SCAN-D4": 0.23, "B2GP-PLYP-D3(BJ)": 0.33}, {"member": "Zr(SH)3 (X = SH, sulfanyl)", "note": "Zr(SH)3⁻ has 1 stretched or broken S–H bond (3.35 Å) and 1 new Zr–H contact at a bonding distance (1.89 Å). So this value isn't comparable with an intact ion's.", "ωB97M-V": 3.29, "PBE0-D3(BJ)": 3.21, "r²SCAN-D4": 3.26, "B2GP-PLYP-D3(BJ)": 3.42, "CCSD(T)": 3.46}], "agreement": {"margin": 0.05, "all methods": {"on_each_member's_sign": {"agree": 14, "disagree": 0, "too_close_to_tell": 1}, "on_each_pair's_order": {"agree": 89, "disagree": 0, "too_close_to_tell": 16}}, "PBE0-D3(BJ) against ωB97M-V": {"on_each_member's_sign": {"agree": 14, "disagree": 0, "too_close_to_tell": 1}, "on_each_pair's_order": {"agree": 92, "disagree": 0, "too_close_to_tell": 13}, "mean_difference": -0.0547, "mean_absolute_difference_as_percent_of_the_mean_size": 7.9, "mean_absolute_difference_in_changes_between_members_as_percent_of_their_mean_size": 5.9}, "r²SCAN-D4 against ωB97M-V": {"on_each_member's_sign": {"agree": 14, "disagree": 0, "too_close_to_tell": 1}, "on_each_pair's_order": {"agree": 92, "disagree": 0, "too_close_to_tell": 13}, "mean_difference": -0.0707, "mean_absolute_difference_as_percent_of_the_mean_size": 10.5, "mean_absolute_difference_in_changes_between_members_as_percent_of_their_mean_size": 7.6}, "B2GP-PLYP-D3(BJ) against ωB97M-V": {"on_each_member's_sign": {"agree": 15, "disagree": 0}, "on_each_pair's_order": {"agree": 92, "disagree": 0, "too_close_to_tell": 13}, "mean_difference": 0.0107, "mean_absolute_difference_as_percent_of_the_mean_size": 11.2, "mean_absolute_difference_in_changes_between_members_as_percent_of_their_mean_size": 13.5}, "CCSD(T) against ωB97M-V": {"on_each_member's_sign": {"agree": 10, "disagree": 0}, "on_each_pair's_order": {"agree": 42, "disagree": 0, "too_close_to_tell": 3}, "mean_difference": 0.085, "mean_absolute_difference_as_percent_of_the_mean_size": 12.0, "mean_absolute_difference_in_changes_between_members_as_percent_of_their_mean_size": 13.6}}}, {"quantity": "the peak of the total cross section for ionisation by electrons, in Å²", "methods_and_checks": ["The binary-encounter-Bethe (BEB) model, on PySCF's Hartree–Fock orbitals with its threshold moved to DFT's ionisation energy, or on G₀W₀'s levels from ωB97X-D3(BJ). Both have core potentials beyond Ne. On 1 measured peak cross section of a transition metal's compound, BEB on Hartree–Fock's levels is off by 0.30 Å² (2.0%), but that is too few to judge."], "members": [{"member": "ZrH3 (X = H)", "BEB on Hartree–Fock's levels": 6.81, "BEB on G₀W₀'s levels": 7.32}, {"member": "ZrMe3 (X = Me)", "BEB on Hartree–Fock's levels": 14.7, "BEB on G₀W₀'s levels": 16.5}, {"member": "ZrF3 (X = F)", "BEB on Hartree–Fock's levels": 6.55, "BEB on G₀W₀'s levels": 7.85}, {"member": "ZrCl3 (X = Cl)", "BEB on Hartree–Fock's levels": 13.1, "BEB on G₀W₀'s levels": 14.7}, {"member": "ZrBr3 (X = Br)", "BEB on Hartree–Fock's levels": 15.7, "BEB on G₀W₀'s levels": 17.4}, {"member": "ZrI3 (X = I)", "BEB on Hartree–Fock's levels": 19.6, "BEB on G₀W₀'s levels": 21.5}, {"member": "Zr(NH2)3 (X = NH2, amido)", "BEB on Hartree–Fock's levels": 13.0, "BEB on G₀W₀'s levels": 14.9}, {"member": "Zr(NMe2)3 (X = NMe2, dimethylamido)", "BEB on Hartree–Fock's levels": 28.4, "BEB on G₀W₀'s levels": 32.8}, {"member": "Zr(NEtMe)3 (X = NEtMe, ethylmethylamido)", "BEB on Hartree–Fock's levels": 36.1, "BEB on G₀W₀'s levels": 41.8}, {"member": "Zr(OH)3 (X = OH, hydroxo)", "BEB on Hartree–Fock's levels": 9.88, "BEB on G₀W₀'s levels": 11.6}, {"member": "Zr(OMe)3 (X = OMe, methoxo)", "BEB on Hartree–Fock's levels": 17.5, "BEB on G₀W₀'s levels": 20.3}, {"member": "Zr(OEt)3 (X = OEt, ethoxo)", "BEB on Hartree–Fock's levels": 25.0, "BEB on G₀W₀'s levels": 28.9}, {"member": "Zr(OiPr)3 (X = OiPr, isopropoxo)", "BEB on Hartree–Fock's levels": 32.4, "BEB on G₀W₀'s levels": 37.5}, {"member": "Zr(OtBu)3 (X = OtBu, tert-butoxo)", "BEB on Hartree–Fock's levels": 39.9, "BEB on G₀W₀'s levels": 46.3}, {"member": "Zr(SH)3 (X = SH, sulfanyl)", "BEB on Hartree–Fock's levels": 16.3, "BEB on G₀W₀'s levels": 18.1}], "agreement": {"BEB on G₀W₀'s levels against BEB on Hartree–Fock's levels": {"on_each_member's_sign": {"agree": 15, "disagree": 0}, "on_each_pair's_order": {"agree": 103, "disagree": 2}, "mean_difference": 2.84, "mean_absolute_difference_as_percent_of_the_mean_size": 14.4, "mean_absolute_difference_in_changes_between_members_as_percent_of_their_mean_size": 16.6}}}, {"quantity": "the mean static electronic polarisability, in Å³", "methods_and_checks": ["ωB97M-V without its VV10 term, in PySCF, with all electrons in x2c-TZVPPall and diffuse functions. The polarisability is the electronic part alone, from the dipole in small static fields. The check that follows covers only the members that are marked as within it. On 16 measured polarisabilities (of hydrides, halides, three metallocenes and OsO4), ωB97M-V is off by a mean of 0.31 Å³ (3.6%), which passes the limit of 6% that was set beforehand, as do its trends."], "members": [{"member": "ZrH3 (X = H)", "ωB97M-V": 9.11}, {"member": "ZrMe3 (X = Me)", "ωB97M-V": 14.9}, {"member": "ZrF3 (X = F)", "ωB97M-V": 6.65}, {"member": "ZrCl3 (X = Cl)", "ωB97M-V": 12.7}, {"member": "ZrBr3 (X = Br)", "ωB97M-V": 16.1}, {"member": "ZrI3 (X = I)", "ωB97M-V": 22.5}, {"member": "Zr(NH2)3 (X = NH2, amido)", "ωB97M-V": 12.7}, {"member": "Zr(NMe2)3 (X = NMe2, dimethylamido)", "ωB97M-V": 24.8}, {"member": "Zr(NEtMe)3 (X = NEtMe, ethylmethylamido)", "ωB97M-V": 29.6}, {"member": "Zr(OH)3 (X = OH, hydroxo)", "ωB97M-V": 9.52}, {"member": "Zr(OMe)3 (X = OMe, methoxo)", "ωB97M-V": 16.3}, {"member": "Zr(OEt)3 (X = OEt, ethoxo)", "ωB97M-V": 21.8}, {"member": "Zr(OiPr)3 (X = OiPr, isopropoxo)", "ωB97M-V": 27.1}, {"member": "Zr(OtBu)3 (X = OtBu, tert-butoxo)", "ωB97M-V": 32.3}, {"member": "Zr(SH)3 (X = SH, sulfanyl)", "ωB97M-V": 17.0}]}]}